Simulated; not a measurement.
{"formula": "BaSc(BO3)2", "space_group": "C2/c", "property": "effective masses", "method": {"name": "r²SCAN without spin–orbit coupling or phonons, as the bare bands' conductivity masses, averaged over each edge's carriers at 300 K", "program": "The DFT code and BoltzTraP2 26.3.1", "known_error": "We have no test on magnets or on bands as narrow as its holes', whose masses depend strongly on the functional, and whose real carriers often hop as small polarons."}, "notes": ["A carrier's mass is the harmonic mean over directions.", "The distance to the next band is the least at one k-point, among the states within 0.1 eV of the edge.", "A density-of-states mass is that of one band with both spins which would hold as many carriers.", "The moments are held in their order, which a real crystal may have lost at 300 K. Another order, even of nearly the same energy, can halve or double a heavy mass.", "Coordinates of k are in the reciprocal axes of the conventional cell.", "The remaining notes are on the crystal's structure and ground state.", "By the formula's charges, its anions' p bands have holes, which r²SCAN tends to spread too far. A real crystal would probably trap those, on single anions or between two, and so have a wider gap.", "r²SCAN can choose the wrong magnetic order, or give one to a crystal that really has none."], "caution": "Some of these results are doubtful; see the notes after them.", "structure": {"cell": {"a": 8.556, "b": 9.672, "c": 6.824, "beta": 108.71}, "sites": [["Ba", "4e", 0, 0.1201, 0.25], ["Sc", "4e", 0, 0.6875, 0.25], ["B", "8f", 0.2108, 0.4109, 0.2061], ["O", "8f", 0.0971, 0.3289, 0.0693], ["O", "8f", 0.1389, 0.1421, 0.6819], ["O", "8f", 0.1789, 0.4527, 0.7274]], "relaxed_in": "r²SCAN", "starting_structure": "a calculated one from the Alexandria database"}, "values": {"electron_mass_mₑ": 2.4, "electron_masses_by_direction_mₑ": {"at 6° from [101]": 1.4, "along b": 2.9, "at 7° from [10−1]": 4.9}, "electron_density_of_states_mass_mₑ": 1.4, "effective_density_of_conduction_states_at_300_K_per_cm3": 4.1e+19, "conduction_bottom_at": "zone-boundary point k = (0, 1, 0)", "distance_to_the_next_conduction_band_of_its_spin_eV": 0.07, "distance_to_the_conduction_bottom_of_the_other_spin_eV": "over 5", "hole_mass_mₑ": 5.4, "hole_masses_by_direction_mₑ": {"at 3° from a": 3.5, "along b": 7.1, "at 3° from the normal to the ab plane": 7.9}, "hole_density_of_states_mass_mₑ": 3.3, "effective_density_of_valence_states_at_300_K_per_cm3": 1.5e+20, "valence_top_at": "Γ", "distance_to_the_next_valence_band_of_its_spin_eV": 0.0, "distance_to_the_valence_top_of_the_other_spin_eV": 0.26}, "ground_state": {"method": "r²SCAN", "program": "dft", "energy_above_hull_meV_per_atom": 110, "magnetic_order": "ferromagnetic", "kind_of_order_is_decided_in_this_method": false}, "notes_on_the_results": {"notes": ["Electrons, whose edge lies at the zone-boundary point k = (0, 1, 0): 1.42 mₑ at 6° from [101], 2.90 along b and 4.90 at 7° from [10−1], with a harmonic mean of 2.39. Their density-of-states mass, that of one band with both spins which would hold as many carriers as all their valleys do, is 1.38 mₑ. At the edge's own wavevector, the next band of its spin lies 0.20 eV higher. Among the states within 0.1 eV of the edge, that vertical distance falls to about 0.07 eV. The other spin's edge lies about 5.21 eV higher.", "The gap of these bands, 0.23 eV, is well under HSE06's, 0.62, so their edges may be other states than the real ones, or have other shapes."]}, "run_times": {"this_property": ["r²SCAN single point with band energies, 5 runs (20 atoms, 144 k-points, spin-polarised): from 22 s (bands at 63 k-points) to 35 s (bands at 320 k-points) on 16 vCPUs (AMD EPYC), summing to 2.5 min.", "BoltzTraP2, band interpolation and Boltzmann transport (20 atoms, 8 bands, 444 irreducible k-points): 10 s on 4 vCPUs (AMD EPYC).", "Together these used 40 vCPU-minutes."]}}